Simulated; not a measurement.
{"formula": "La5Mg", "space_group": "P-62m", "property": "plasma frequency and Fermi velocity", "method": {"name": "r²SCAN", "program": "The DFT code and BoltzTraP2 26.3.1", "known_error": "In our tests on 28 metals, its plasma frequencies missed the measured ones by 13% in the median and were mostly too high, most of all in the magnets Fe and FeSn, at 1.7 and 2.6 times the measured."}, "notes": ["BoltzTraP2 interpolated the bands from 528 irreducible k-points. The sums over the Fermi surface are at 300 K, without spin–orbit coupling. The plasma frequency is Drude's, unscreened. All electrons are taken to have one mean free path λ, which isn't calculated. Correlations that make electrons heavier are left out."], "structure": {"cell": {"a": 6.427, "c": 5.839}, "sites": [["La", "2c", "1/3", "2/3", 0], ["La", "3g", 0.3101, 0, 0.5], ["Mg", "1a", 0, 0, 0]], "relaxed_in": "r²SCAN", "starting_structure": "a calculated one from the Materials Project"}, "values": {"plasma_frequency_eV": 2.84, "rms_fermi_velocity_1e5_m_per_s": 2.67, "resistivity_times_mean_free_path_1e-16_ohm_m2": 17.8, "lowest_plasma_frequency_eV": 2.77, "highest_plasma_frequency_eV": 2.98, "resistivity_times_mean_free_path_along_best_axis_1e-16_ohm_m2": 15.5, "resistivity_times_mean_free_path_along_worst_axis_1e-16_ohm_m2": 19.3}, "ground_state": {"method": "r²SCAN", "program": "dft", "energy_above_hull_meV_per_atom": 46, "magnetic_order": "none"}, "notes_on_the_results": {"notes": ["The plasma frequency is 2.77 eV in the ab plane and 2.98 along c, with a root mean square of 2.84. On their own k-mesh, these sums have 1.51 states per eV and atom at the Fermi level.", "The resistivity times λ is 19.3 × 10⁻¹⁶ Ω m² in the ab plane and 15.5 along c, with a harmonic mean of 17.8.", "The remaining notes are on the crystal's structure and ground state.", "Another structure of this formula, one from the Materials Project in space group R32, lies 26 meV per atom below the crystal."]}, "run_times": {"this_property": ["r²SCAN single point with band energies, 2 runs (6 atoms, 252 k-points): 35 s (bands at 50 k-points) and 49 s (bands at 84 k-points) on 4 vCPUs (Intel Xeon).", "r²SCAN single point with band energies, 5 runs (6 atoms, 252 k-points): from 9 s (bands at 243 k-points) to 63 s (bands at 528 k-points) on 16 vCPUs, summing to 2.3 min.", "BoltzTraP2, band interpolation and Boltzmann transport, 4 runs (6 atoms): from 2 s (7 bands, 50 irreducible k-points) to 4 s (8 bands, 528 irreducible k-points) on 4 vCPUs (AMD EPYC), summing to 12 s.", "Together these used 44 vCPU-minutes."]}}